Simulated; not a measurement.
{"formula": "Sc3Pd4Sn", "space_group": "P4/mmm", "property": "Bader charges", "method": {"name": "r²SCAN, with Bader's analysis of the density", "program": "our DFT code", "known_error": "In our tests on over 100 crystals, our DFT code's and VASP's mean charges of an element differed by 0.01 e in the median, and by about 0.3 e at most, in perchlorates, where our DFT code's match a calculation with all the electrons."}, "notes": ["A Bader charge is not an oxidation state: in a salt it's usually smaller, and in an alloy it also counts how the atoms share the space.", "Our own script averages the atoms' charges, and gives any maximum of the density on a bond between two like atoms of a non-metal or metalloid to those atoms.", "Electrons between the atoms, as in an electride, count as an atom's unless the density has a maximum there.", "The values leave out spin–orbit coupling."], "structure": {"cell": {"a": 4.641, "c": 6.594}, "sites": [["Sc", "1a", 0, 0, 0], ["Sc", "1b", 0, 0, 0.5], ["Sc", "1c", 0.5, 0.5, 0], ["Pd", "4i", 0, 0.5, 0.2407], ["Sn", "1d", 0.5, 0.5, 0.5]], "relaxed_in": "r²SCAN", "starting_structure": "a calculated one from the Alexandria database"}, "values": {"mean_charges_e": {"Sc": 1.62, "Pd": -1.24, "Sn": 0.12}, "mean_basin_volumes_Å3": {"Sc": 10.7, "Pd": 22.4, "Sn": 20.5}}, "ground_state": {"method": "r²SCAN", "program": "our DFT code", "energy_above_hull_meV_per_atom": 38, "magnetic_order": "none"}, "run_times": {"this_property": ["Our DFT code, r²SCAN single point with Bader charges (8 atoms, 640 k-points): 19 s on 4 vCPUs (AMD EPYC)."]}}